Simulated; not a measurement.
{"formula": "TiTa2Ru", "space_group": "I4/mmm", "property": "orbital make-up of the electronic states", "method": {"name": "r²SCAN, with Löwdin's projections of the states", "program": "our DFT code", "known_error": "In our tests on 61 crystals, our DFT code and VASP agreed within 0.05 eV on a centre and 1 point on a share nine times in ten, but another choice of orbitals often changes a share by 10 to 60% of itself, and typically moves a centre by 0.1 eV, or by 0.3 for an early metal's d and 0.7 for a metal's p."}, "notes": ["Our DFT code projects the states on free atoms' orbitals, made orthogonal by Löwdin's method, and our own script averages over energy, so counts and shares are approximate.", "A shell's centre is the mean energy of the middle 80% of its filled states, over all its element's atoms, and its marks are the means around their 10% and 90% points. Its count includes its share of the bonds, so a formally empty shell has one too.", "Energies are from the Fermi level, and states are counted down to −12 eV, or −17 for Ti 3d and Ta 5d. A shell may have gaps between its marks, so its centre is a mean and needn't be a level. Weight in a distant band can pull a mark far out, and the centre too.", "Densities of states are of both spins, and are converged to about 5%, except beside narrow peaks and in dips. Those at the Fermi level are averaged over about 0.1 eV, so beside a steep edge they take in its tail.", "The rest of the states lies in shells that aren't named, such as most elements' outer s, or in no orbital, as between the atoms. Most metals' empty p shells aren't projected on, so their neighbours' counts and shares take in part of that weight.", "These states are calculated without spin–orbit coupling, which would split Ta 5d."], "values": {"filled_shells": {"Ti 3d": {"electrons_per_atom": 2.8, "centre_eV": -1.86, "lower_mark_eV": -4.1, "upper_mark_eV": -0.3}, "Ta 5d": {"electrons_per_atom": 4.0, "centre_eV": -2.14, "lower_mark_eV": -4.2, "upper_mark_eV": -0.5}, "Ru 4d": {"electrons_per_atom": 7.3, "centre_eV": -2.94, "lower_mark_eV": -4.4, "upper_mark_eV": -1.3}}, "states_at_the_fermi_level_per_eV_per_atom": 0.62, "mean_states_per_eV_per_atom_in_ranges_from_the_fermi_level": {"−1.5 to 0 eV": 1.01, "−0.3 to 0 eV": 0.74, "0 to 0.3 eV": 0.53, "0 to 1.5 eV": 0.75}, "shares_at_the_fermi_level_percent": {"Ta 5d": 47, "Ti 3d": 26, "Ru 4d": 11, "the rest": 16}, "states_at_the_fermi_level_per_eV_per_atom_of_its_element": {"Ti 3d": 0.65, "Ta 5d": 0.57, "Ru 4d": 0.26}}, "structure": {"cell": {"a": 4.438, "c": 13.303}, "sites": [["Ti", "4e", 0, 0, 0.1341], ["Ta", "4c", 0, 0.5, 0], ["Ta", "4e", 0, 0, 0.3684], ["Ru", "4d", 0, 0.5, 0.25]], "relaxed_in": "r²SCAN", "starting_structure": "a calculated one from the Alexandria database"}, "ground_state": {"method": "r²SCAN", "program": "our DFT code", "energy_above_hull_meV_per_atom": 58, "magnetic_order": "none"}, "notes_on_the_results": {"notes": ["Within 1.5 eV of the Fermi level the density of states, per eV and atom and averaged over about 0.1 eV, is highest (1.28) at the upper end of that range. Within 1.5 eV of the Fermi level it is lowest (0.45) at +0.45 eV."]}, "run_times": {"this_property": ["Our DFT code, r²SCAN single point with density of states (8 atoms, 9×9×9 k-mesh, 16×16×16 k-mesh for the density of states): 20 s on 16 vCPUs (AMD EPYC)."]}}